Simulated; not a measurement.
{"formula": "Sr3Zn8In3", "space_group": "Immm", "property": "orbital make-up of the electronic states", "method": {"name": "r²SCAN, with Löwdin's projections of the states", "program": "our DFT code", "known_error": "In our tests on 61 crystals, our DFT code and VASP agreed within 0.05 eV on a centre and 1 point on a share nine times in ten, but another choice of orbitals often changes a share by 10 to 60% of itself, and typically moves a centre by 0.1 eV, or by 0.3 for an early metal's d and 0.7 for a metal's p."}, "notes": ["Our DFT code projects the states on free atoms' orbitals, made orthogonal by Löwdin's method, and our own script averages over energy, so counts and shares are approximate.", "A shell's centre is the mean energy of the middle 80% of its filled states, over all its element's atoms, and its marks are the means around their 10% and 90% points. Its count includes its share of the bonds, so a formally empty shell has one too.", "In our tests against measurement (in arXiv:1505.05245 and arXiv:2007.11150), r²SCAN put the d states of Zn and Cd 1.6 to 3.2 eV too high.", "Energies are from the Fermi level, and states are counted down to −17 eV. A shell may have gaps between its marks, so its centre is a mean and needn't be a level. Weight in a distant band can pull a mark far out, and the centre too.", "Densities of states are of both spins, and are converged to about 5%, except beside narrow peaks and in dips. Those at the Fermi level are averaged over about 0.1 eV, so beside a steep edge they take in its tail.", "The rest of the states lies in shells that aren't named, such as most elements' outer s, or in no orbital, as between the atoms. Most metals' empty p shells aren't projected on, so their neighbours' counts and shares take in part of that weight.", "The empty d shell of Sr is projected on for the shares, and not for the counts.", "The d shell of Sr is wide enough to take in part of the neighbours' states, so its weight at the Fermi level can be too high.", "These states are calculated without spin–orbit coupling, which would split In 5p."], "values": {"filled_shells": {"Zn 3d": {"electrons_per_atom": 10.0, "centre_eV": -7.44, "lower_mark_eV": -7.8, "upper_mark_eV": -7.0}, "In 5s": {"electrons_per_atom": 1.4, "centre_eV": -5.44, "lower_mark_eV": -8.4, "upper_mark_eV": -1.9}, "In 5p": {"electrons_per_atom": 2.9, "centre_eV": -2.61, "lower_mark_eV": -6.6, "upper_mark_eV": -0.5}}, "states_at_the_fermi_level_per_eV_per_atom": 0.4, "mean_states_per_eV_per_atom_in_ranges_from_the_fermi_level": {"−1.5 to 0 eV": 0.43, "−0.3 to 0 eV": 0.42, "0 to 0.3 eV": 0.42, "0 to 1.5 eV": 0.38}, "shares_at_the_fermi_level_percent": {"Sr 4d": 38, "In 5p": 21, "In 5s": 3, "Zn 3d": 1, "the rest": 37}, "states_at_the_fermi_level_per_eV_per_atom_of_its_element": {"Sr 4d": 0.71, "Zn 3d": 0.007, "In 5s": 0.057, "In 5p": 0.4}}, "structure": {"cell": {"a": 4.521, "b": 9.895, "c": 13.732}, "sites": [["Sr", "2a", 0, 0, 0], ["Sr", "4i", 0, 0, 0.3029], ["Zn", "8l", 0, 0.2646, 0.1515], ["Zn", "8l", 0, 0.367, 0.3324], ["In", "2d", 0.5, 0, 0.5], ["In", "4h", 0, 0.2188, 0.5]], "relaxed_in": "r²SCAN", "starting_structure": "a calculated one from the Alexandria database"}, "ground_state": {"method": "r²SCAN", "program": "our DFT code", "energy_above_hull_meV_per_atom": 85, "magnetic_order": "none"}, "notes_on_the_results": {"notes": ["Within 1.5 eV of the Fermi level the density of states, per eV and atom and averaged over about 0.1 eV, is highest (0.48) at −0.75 eV. Within 1.5 eV of the Fermi level it is lowest (0.33) at +0.60 eV."]}, "run_times": {"this_property": ["Our DFT code, r²SCAN single point with density of states, 2 runs (14 atoms, 9×9×9 k-mesh, 16×16×16 k-mesh for the density of states): 1.8 to 2.2 min each on 16 vCPUs (AMD EPYC).", "Of these, the runs added for the analysis of the shells (methods run: r²SCAN) used 28 vCPU-minutes.", "Of these, the runs added for the analysis of the Fermi level (methods run: r²SCAN) used 35 vCPU-minutes.", "A calculation may also rest on runs that weren't added for it."]}}